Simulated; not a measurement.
{"formula": "YAuGeS3", "space_group": "Cmcm", "property": "refractive index and optical absorption", "method": {"name": "r²SCAN by independent particles, moved to HSE06's gap, without excitons, local fields, phonons or spin–orbit coupling", "program": "dft", "known_error": "In our tests on 54 crystals with direct gaps over 1.2 eV, it missed the refractive index measured below the gap by 3% on average, while Abbe numbers were about a quarter too high, and absorption near the edge was often only half the measured."}, "notes": ["If p, d or f levels of Au form a band edge, spin–orbit coupling mixes them, which can brighten a weak or forbidden transition, though not one that parity forbids, and can shrink the spread between polarisations.", "The onsets share the error of HSE06's gap. In our tests on 150 semiconductors to which it gave 1 to 4 eV, HSE06 missed the measured gap by 0.3 eV on average, and was up to about 1 eV too narrow in ionic ones."], "caution": "Some of these results are doubtful; see the notes after them.", "values": {"refractive_index_at_long_wavelengths": 3.12, "electronic_permittivity": 9.75, "refractive_index_at_589_nm": 3.88, "refractive_index_at_589_nm_by_polarisation": {"along a": 3.61, "along b": 3.98, "along c": 4.05}, "birefringence_at_long_wavelengths": 0.265, "birefringence_at_589_nm": 0.443, "abbe_number": null, "onset_of_direct_absorption_at_1_per_μm_eV": 2.05, "onset_above_band_gap_eV": 0.7, "onset_of_direct_absorption_at_10_per_μm_eV": 2.31, "direct_absorption_at_589_nm_per_μm": 1.1, "efficiency_of_an_ideal_solar_cell_0.5_μm_thick_by_direct_absorption_percent": 16.1}, "structure": {"cell": {"a": 3.967, "b": 13.733, "c": 10.06}, "sites": [["Y", "4a", 0, 0, 0], ["Au", "4c", 0, 0.3393, 0.25], ["Ge", "4c", 0, 0.6887, 0.25], ["S", "4c", 0, 0.0732, 0.25], ["S", "8f", 0, 0.3635, 0.0208]], "relaxed_in": "r²SCAN", "starting_structure": "a calculated one from the Open Quantum Materials Database"}, "ground_state": {"method": "r²SCAN", "program": "dft", "energy_above_hull_meV_per_atom": 128, "magnetic_order": "none"}, "notes_on_the_results": {"notes": ["Every transition is moved up by 0.31 eV, which makes the least direct gap 1.39 eV, as in HSE06. The band gap in HSE06 is 1.35 eV, and without phonons nothing is absorbed between the two.", "The transition across r²SCAN's least direct gap, at Γ, is forbidden or nearly so: its Kane energy 2|p|²/m is under 0.01 eV. The first transition at that point whose mean Kane energy is 1 eV or more lies 0.86 eV higher.", "Direct absorption that is under 1 per μm, but can still matter in a thick piece, begins at the least direct gap of 1.39 eV.", "Some polarisation reaches 1 per μm at 1.90 eV, and at 2.26 eV all of them do, a spread of 0.36 eV. By axis, it is first reached at 2.06 eV along a, 1.90 eV along b and 2.26 eV along c.", "Up to 8 eV, the mean ε₂, smoothed by 0.1 eV, has a peak of 16 at 3.9 eV.", "Light of 589 nm lies above the direct gap, so the index there is the real part of a complex one, which we haven't tested and which can change fast with the wavelength. The mean index rises by 0.6870 from 656 to 486 nm, for an Abbe number of 4.2, which doesn't count, since the crystal absorbs at or near those wavelengths.", "Sunlight (AM1.5G) offers 34.7 mA/cm² above the band gap of 1.35 eV, of which a film 500 nm thick on a mirror, with no reflection at its front, absorbs 16.9. With only the radiative loss of a perfect absorber with that gap, a film's efficiency would be 16.1%.", "The remaining notes are on the crystal's structure and ground state.", "At its size, the gap in r²SCAN is typically 20 to 40% too narrow, by our tests, and can be under half the real one."]}, "run_times": {"this_property": ["HSE06 single point with band energies (12 atoms, 81 k-points, bands at 6 k-points): 51 s on 16 vCPUs (Intel Xeon).", "r²SCAN single point with independent-particle optics (12 atoms, 81 k-points, 124 bands, k·p interpolation between the k-points): 71 s on 4 vCPUs (Intel Xeon).", "r²SCAN single point with independent-particle optics (12 atoms, 81 k-points, 1 k-point for the optics, 28 empty bands): 30 s on 4 vCPUs (Intel Xeon).", "Together these used 20 vCPU-minutes."]}}